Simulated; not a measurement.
{"formula": "LiInTe2", "space_group": "I-42d", "property": "relaxed structure and ground state", "method": {"name": "BLYP", "program": "dft", "in_general": "The crystal is relaxed with density functional theory in a plane-wave PAW code, using BLYP, a GGA functional, with spin. DFT starts from a learned potential's guess (PET-MAD or PET-OMat) where that lies near the starting structure, and from the starting structure too where the guess goes far. A few collinear magnetic orders are tried wherever a moment survives, and the relaxation keeps the starting symmetry unless such an order lowers it. All this is at 0 K, for perfectly ordered crystals, without zero-point energy, spin–orbit coupling, a Hubbard U or long-range dispersion forces.", "caveats": ["Spin–orbit coupling, which is left out, may narrow this gap. In our tests on 257 tellurides, pooled over methods from PBE and r²SCAN to hybrids and G₀W₀, it took 0.2 eV off the gap in the median, and up to 0.6."]}, "values": {"volume_Å3_per_atom": 36.24, "density_g_per_cm3": 4.32, "formation_energy_eV_per_atom": -0.747, "band_gap_eV": 1.16, "least_direct_gap_eV": 1.16, "magnetic_order": "none"}, "structure": {"cell": {"a": 6.654, "c": 13.094}, "sites": [["Li", "4a", 0, 0, 0], ["In", "4b", 0, 0, 0.5], ["Te", "8d", 0.2434, 0.25, 0.125]], "relaxed_in": "BLYP", "starting_structure": "a calculated one from the Materials Project", "before_relaxation": {"space_group": "I-42d", "cell": {"a": 6.487, "c": 12.648}, "sites": [["Li", "4a", 0, 0, 0], ["In", "4b", 0, 0, 0.5], ["Te", "8d", 0.2435, 0.25, 0.125]]}}, "notes_on_the_results": {"notes": ["Relaxed LiInTe₂: space group I-42d, 8 atoms in the primitive cell, 36.24 Å³ per atom, 4.32 g/cm³", "Neighbours: Li has 4 Te at 2.84 Å [LiTe₄ tetrahedron]. In has 4 Te at 2.89 Å [InTe₄ tetrahedron]. Te has 2 Li at 2.84 Å and 2 In at 2.89 Å.", "Formation energy: −0.747 eV per atom, from bcc Li (space group Im-3m), tetragonal In (space group I4/mmm) and trigonal Te (space group P3_121).", "Magnetism: no moments survive from a start with parallel spins.", "Band gap (BLYP): 1.16 eV, direct, at Γ. Spin–orbit coupling, which is left out, may narrow this gap. In our tests on 257 tellurides, pooled over methods from PBE and r²SCAN to hybrids and G₀W₀, it took 0.2 eV off the gap in the median, and up to 0.6."]}, "run_times": {"this_calculation": ["BLYP single point (8 atoms, 32 k-points, spin-polarised): 7 s on 4 vCPUs (AMD EPYC).", "BLYP relaxation, 3 runs (8 atoms): from 8 s (32 k-points, 6 steps) to 10 s (147 k-points, 2 steps) on 4 vCPUs (AMD EPYC), summing to 26 s.", "BLYP single point with band energies, 2 runs (8 atoms, 32 k-points): 7 s (bands at 3 k-points) and 10 s (bands at 39 k-points) on 4 vCPUs (AMD EPYC).", "Together these used 3.3 vCPU-minutes."]}}